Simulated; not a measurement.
{"series": "added X (9.8 per nm², or 3/2 for each (1×1) cell of the unreconstructed face), on bare Si₀.₅Ge₀.₅(100), with buckled dimers (p(2×2))", "what_changes": "the halogen X", "about": "These values are gathered from the members' own records, and the series may have further members that aren't given here. A pair of members is compared in the methods that have both. The methods disagree on it if two put it in opposite orders, each by more than any stated margin, and it's otherwise too close to tell if one is within that margin. Signs are counted likewise. A percentage is null where the mean size is within the margin. Agreement between methods doesn't show that they're right.", "quantities": [{"quantity": "the mean energy of 1/2 X₂(g) → X(surface), in eV", "methods_and_checks": ["r²SCAN+rVV10, on the lowest structures that a search on learned potentials and DFT's relaxations found. A mean or a change counts from the starting surface. RPBE, rev-vdW-DF2 and HSE06 are single points on the r²SCAN+rVV10 structures and lattice, and of those only rev-vdW-DF2 has dispersion. The cell keeps the untreated lattice, so a modified layer can be strained. Energies have no zero-point, thermal or spin–orbit terms, and none is a barrier. Against measurements, r²SCAN+rVV10 overbound atoms on metals by a mean 12% of their bonds (28% for halogens), where RPBE erred by 5%, and its shifts of levels were off by 38%. Both missed our marks. No binding energy was checked on a semiconductor."], "members": [{"member": "F", "note": "Back bonds broken in the cell: 12. Added atoms that lie beneath a neighbour: 0. Atoms other than H, N, O, S and halogens that lie over 1.2 Å from the starting places that they best match: 2 Ge (up to 5.1 Å) and 4 Si (up to 5.1 Å; 1 lifted by over 1.5 Å, and at most 2.7). New bonds among the surface's own atoms: 5 Ge–Ge, 1 Si–Si and 3 Ge–Si.", "r²SCAN+rVV10": -4.54, "RPBE": -4.04, "rev-vdW-DF2": -4.27, "HSE06": -4.41}, {"member": "Cl", "note": "Back bonds broken in the cell: 12. Added atoms that lie beneath a neighbour: 0. Atoms other than H, N, O, S and halogens that lie over 1.2 Å from the starting places that they best match: 2 Ge (up to 4.1 Å) and 4 Si (up to 4.8 Å; 2 lifted by over 1.5 Å, and at most 2.8). New bonds among the surface's own atoms: 5 Ge–Ge, 1 Si–Si and 3 Ge–Si.", "r²SCAN+rVV10": -2.25, "RPBE": -1.72, "rev-vdW-DF2": -2.05, "HSE06": -2.01}, {"member": "Br", "note": "Back bonds broken in the cell: 12. Added atoms that lie beneath a neighbour: 0. Atoms other than H, N, O, S and halogens that lie over 1.2 Å from the starting places that they best match: 2 Ge (up to 4.1 Å) and 4 Si (up to 5.5 Å; 2 lifted by over 1.5 Å, and at most 4.7). New bonds among the surface's own atoms: 5 Ge–Ge, 2 Si–Si and 2 Ge–Si.", "r²SCAN+rVV10": -1.8, "RPBE": -1.28, "rev-vdW-DF2": -1.62, "HSE06": -1.56}], "agreement": {"margin": 0.03, "all methods": {"on_each_member's_sign": {"agree": 3, "disagree": 0}, "on_each_pair's_order": {"agree": 3, "disagree": 0}}, "RPBE against r²SCAN+rVV10": {"on_each_member's_sign": {"agree": 3, "disagree": 0}, "on_each_pair's_order": {"agree": 3, "disagree": 0}, "mean_difference": 0.517, "mean_absolute_difference_as_percent_of_the_mean_size": 18.0, "mean_absolute_difference_in_changes_between_members_as_percent_of_their_mean_size": 1.1}, "rev-vdW-DF2 against r²SCAN+rVV10": {"on_each_member's_sign": {"agree": 3, "disagree": 0}, "on_each_pair's_order": {"agree": 3, "disagree": 0}, "mean_difference": 0.217, "mean_absolute_difference_as_percent_of_the_mean_size": 7.6, "mean_absolute_difference_in_changes_between_members_as_percent_of_their_mean_size": 3.3}, "HSE06 against r²SCAN+rVV10": {"on_each_member's_sign": {"agree": 3, "disagree": 0}, "on_each_pair's_order": {"agree": 3, "disagree": 0}, "mean_difference": 0.203, "mean_absolute_difference_as_percent_of_the_mean_size": 7.1, "mean_absolute_difference_in_changes_between_members_as_percent_of_their_mean_size": 4.0}}}, {"quantity": "the rise of the vacuum level over the slab's inside, in eV", "methods_and_checks": ["r²SCAN+rVV10, on the lowest structures that a search on learned potentials and DFT's relaxations found. A mean or a change counts from the starting surface. RPBE, rev-vdW-DF2 and HSE06 are single points on the r²SCAN+rVV10 structures and lattice, and of those only rev-vdW-DF2 has dispersion. The cell keeps the untreated lattice, so a modified layer can be strained. Energies have no zero-point, thermal or spin–orbit terms, and none is a barrier. Against measurements, r²SCAN+rVV10 overbound atoms on metals by a mean 12% of their bonds (28% for halogens), where RPBE erred by 5%, and its shifts of levels were off by 38%. Both missed our marks. No binding energy was checked on a semiconductor. A rebuilt layer's shift of levels depends on the structure that its search ended in, which all the methods share. In 76 such layers a second search moved it by a mean 22% (0.24 eV) in r²SCAN+rVV10, and by up to 2 eV, with a change of sign. It moved 78 plain overlayers' shifts by a mean 4%, and seven of those by 0.05 to 0.5 eV."], "members": [{"member": "F", "r²SCAN+rVV10": 0.94, "RPBE": 0.95, "rev-vdW-DF2": 1.01, "HSE06": 1.07}, {"member": "Cl", "r²SCAN+rVV10": 0.32, "RPBE": 0.39, "rev-vdW-DF2": 0.41, "HSE06": 0.42}, {"member": "Br", "r²SCAN+rVV10": 0.38, "RPBE": 0.42, "rev-vdW-DF2": 0.44, "HSE06": 0.47}], "agreement": {"margin": 0.03, "all methods": {"on_each_member's_sign": {"agree": 3, "disagree": 0}, "on_each_pair's_order": {"agree": 2, "disagree": 0, "too_close_to_tell": 1}}, "RPBE against r²SCAN+rVV10": {"on_each_member's_sign": {"agree": 3, "disagree": 0}, "on_each_pair's_order": {"agree": 2, "disagree": 0, "too_close_to_tell": 1}, "mean_difference": 0.04, "mean_absolute_difference_as_percent_of_the_mean_size": 7.3, "mean_absolute_difference_in_changes_between_members_as_percent_of_their_mean_size": 9.7}, "rev-vdW-DF2 against r²SCAN+rVV10": {"on_each_member's_sign": {"agree": 3, "disagree": 0}, "on_each_pair's_order": {"agree": 2, "disagree": 0, "too_close_to_tell": 1}, "mean_difference": 0.0733, "mean_absolute_difference_as_percent_of_the_mean_size": 13.4, "mean_absolute_difference_in_changes_between_members_as_percent_of_their_mean_size": 4.8}, "HSE06 against r²SCAN+rVV10": {"on_each_member's_sign": {"agree": 3, "disagree": 0}, "on_each_pair's_order": {"agree": 3, "disagree": 0}, "mean_difference": 0.107, "mean_absolute_difference_as_percent_of_the_mean_size": 19.5, "mean_absolute_difference_in_changes_between_members_as_percent_of_their_mean_size": 6.5}}}, {"quantity": "the energy to take off SiX₃(g), in eV", "methods_and_checks": ["r²SCAN+rVV10. Each value is one local removal from the lowest structure that a search found, with ligands from within 5 Å. What stays behind was only relaxed, so a value is an upper bound, and can jump by several eV between members with the atom that was within reach and how well its hole heals. All the methods share those structures, so their agreement doesn't make such a jump a trend in etching. None has been checked against a measurement. RPBE, rev-vdW-DF2 and HSE06 are single points on the r²SCAN+rVV10 structures and lattice, and of those only rev-vdW-DF2 has dispersion. The cell keeps the untreated lattice, so a modified layer can be strained. Energies have no zero-point, thermal or spin–orbit terms, and none is a barrier."], "members": [{"member": "F", "note": "Bonds cut: 1 Ge–Si. It had 3 of its 3 ligands already.", "r²SCAN+rVV10": 3.01, "RPBE": 2.3, "rev-vdW-DF2": 2.84, "HSE06": 2.75}, {"member": "Cl", "note": "Bonds cut: 1 Ge–Si. It had 3 of its 3 ligands already.", "r²SCAN+rVV10": 2.3, "RPBE": 0.79, "rev-vdW-DF2": 2.21, "HSE06": 1.63}, {"member": "Br", "note": "Bonds cut: 1 Si–Si. It had 3 of its 3 ligands already. With the rest in its lowest known form it would be 2.02 eV in r²SCAN+rVV10.", "r²SCAN+rVV10": 2.58, "RPBE": 1.46, "rev-vdW-DF2": 2.49, "HSE06": 2.11}], "agreement": {"margin": 0.03, "all methods": {"on_each_member's_sign": {"agree": 3, "disagree": 0}, "on_each_pair's_order": {"agree": 3, "disagree": 0}}, "RPBE against r²SCAN+rVV10": {"on_each_member's_sign": {"agree": 3, "disagree": 0}, "on_each_pair's_order": {"agree": 3, "disagree": 0}, "mean_difference": -1.11, "mean_absolute_difference_as_percent_of_the_mean_size": 42.3, "mean_absolute_difference_in_changes_between_members_as_percent_of_their_mean_size": 112.7}, "rev-vdW-DF2 against r²SCAN+rVV10": {"on_each_member's_sign": {"agree": 3, "disagree": 0}, "on_each_pair's_order": {"agree": 3, "disagree": 0}, "mean_difference": -0.117, "mean_absolute_difference_as_percent_of_the_mean_size": 4.4, "mean_absolute_difference_in_changes_between_members_as_percent_of_their_mean_size": 11.3}, "HSE06 against r²SCAN+rVV10": {"on_each_member's_sign": {"agree": 3, "disagree": 0}, "on_each_pair's_order": {"agree": 3, "disagree": 0}, "mean_difference": -0.467, "mean_absolute_difference_as_percent_of_the_mean_size": 17.7, "mean_absolute_difference_in_changes_between_members_as_percent_of_their_mean_size": 57.7}}}, {"quantity": "the energy to take off SiX₄(g), in eV", "methods_and_checks": ["r²SCAN+rVV10. Each value is one local removal from the lowest structure that a search found, with ligands from within 5 Å. What stays behind was only relaxed, so a value is an upper bound, and can jump by several eV between members with the atom that was within reach and how well its hole heals. All the methods share those structures, so their agreement doesn't make such a jump a trend in etching. None has been checked against a measurement. RPBE, rev-vdW-DF2 and HSE06 are single points on the r²SCAN+rVV10 structures and lattice, and of those only rev-vdW-DF2 has dispersion. The cell keeps the untreated lattice, so a modified layer can be strained. Energies have no zero-point, thermal or spin–orbit terms, and none is a barrier."], "members": [{"member": "F", "note": "Bonds cut: 1 Ge–Si and 1 Si–F. It had 3 of its 4 ligands, and took 1 from other atoms. With the rest in its lowest known form it would be 1.59 eV in r²SCAN+rVV10.", "r²SCAN+rVV10": 2.12, "RPBE": 1.08, "rev-vdW-DF2": 1.68, "HSE06": 1.66}, {"member": "Cl", "note": "Bonds cut: 1 Ge–Si and 1 Si–Cl. It had 3 of its 4 ligands, and took 1 from other atoms.", "r²SCAN+rVV10": 1.33, "RPBE": -0.33, "rev-vdW-DF2": 1.19, "HSE06": 0.47}, {"member": "Br", "note": "Bonds cut: 1 Si–Si and 1 Si–Br. It had 3 of its 4 ligands, and took 1 from other atoms. With the rest in its lowest known form it would be 1.24 eV in r²SCAN+rVV10.", "r²SCAN+rVV10": 1.56, "RPBE": 0.27, "rev-vdW-DF2": 1.46, "HSE06": 0.86}], "agreement": {"margin": 0.03, "all methods": {"on_each_member's_sign": {"agree": 2, "disagree": 1}, "on_each_pair's_order": {"agree": 3, "disagree": 0}}, "RPBE against r²SCAN+rVV10": {"on_each_member's_sign": {"agree": 2, "disagree": 1}, "on_each_pair's_order": {"agree": 3, "disagree": 0}, "mean_difference": -1.33, "mean_absolute_difference_as_percent_of_the_mean_size": 79.6, "mean_absolute_difference_in_changes_between_members_as_percent_of_their_mean_size": 78.5}, "rev-vdW-DF2 against r²SCAN+rVV10": {"on_each_member's_sign": {"agree": 3, "disagree": 0}, "on_each_pair's_order": {"agree": 3, "disagree": 0}, "mean_difference": -0.227, "mean_absolute_difference_as_percent_of_the_mean_size": 13.6, "mean_absolute_difference_in_changes_between_members_as_percent_of_their_mean_size": 43.0}, "HSE06 against r²SCAN+rVV10": {"on_each_member's_sign": {"agree": 3, "disagree": 0}, "on_each_pair's_order": {"agree": 3, "disagree": 0}, "mean_difference": -0.673, "mean_absolute_difference_as_percent_of_the_mean_size": 40.3, "mean_absolute_difference_in_changes_between_members_as_percent_of_their_mean_size": 50.6}}}, {"quantity": "the energy to take off GeX₄(g), in eV", "methods_and_checks": ["r²SCAN+rVV10. Each value is one local removal from the lowest structure that a search found, with ligands from within 5 Å. What stays behind was only relaxed, so a value is an upper bound, and can jump by several eV between members with the atom that was within reach and how well its hole heals. All the methods share those structures, so their agreement doesn't make such a jump a trend in etching. None has been checked against a measurement. RPBE, rev-vdW-DF2 and HSE06 are single points on the r²SCAN+rVV10 structures and lattice, and of those only rev-vdW-DF2 has dispersion. The cell keeps the untreated lattice, so a modified layer can be strained. Energies have no zero-point, thermal or spin–orbit terms, and none is a barrier."], "members": [{"member": "F", "note": "Bonds cut: 1 Ge–Ge, 3 Ge–Si and 4 Si–F. It had none of its 4 ligands, and took 4 from other atoms.", "r²SCAN+rVV10": 6.14, "RPBE": 4.95, "rev-vdW-DF2": 5.73, "HSE06": 5.67}, {"member": "Cl", "note": "Bonds cut: 2 Ge–Ge, 2 Ge–Si and 4 Si–Cl. It had none of its 4 ligands, and took 4 from other atoms.", "r²SCAN+rVV10": 3.18, "RPBE": 1.29, "rev-vdW-DF2": 2.95, "HSE06": 2.22}, {"member": "Br", "note": "Bonds cut: 2 Ge–Ge, 2 Ge–Si and 4 Si–Br. It had none of its 4 ligands, and took 4 from other atoms. With the rest in its lowest known form it would be 2.45 eV in r²SCAN+rVV10.", "r²SCAN+rVV10": 3.34, "RPBE": 1.5, "rev-vdW-DF2": 3.19, "HSE06": 2.49}], "agreement": {"margin": 0.03, "all methods": {"on_each_member's_sign": {"agree": 3, "disagree": 0}, "on_each_pair's_order": {"agree": 3, "disagree": 0}}, "RPBE against r²SCAN+rVV10": {"on_each_member's_sign": {"agree": 3, "disagree": 0}, "on_each_pair's_order": {"agree": 3, "disagree": 0}, "mean_difference": -1.64, "mean_absolute_difference_as_percent_of_the_mean_size": 38.9, "mean_absolute_difference_in_changes_between_members_as_percent_of_their_mean_size": 23.6}, "rev-vdW-DF2 against r²SCAN+rVV10": {"on_each_member's_sign": {"agree": 3, "disagree": 0}, "on_each_pair's_order": {"agree": 3, "disagree": 0}, "mean_difference": -0.263, "mean_absolute_difference_as_percent_of_the_mean_size": 6.2, "mean_absolute_difference_in_changes_between_members_as_percent_of_their_mean_size": 8.8}, "HSE06 against r²SCAN+rVV10": {"on_each_member's_sign": {"agree": 3, "disagree": 0}, "on_each_pair's_order": {"agree": 3, "disagree": 0}, "mean_difference": -0.76, "mean_absolute_difference_as_percent_of_the_mean_size": 18.0, "mean_absolute_difference_in_changes_between_members_as_percent_of_their_mean_size": 16.6}}}]}